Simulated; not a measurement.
{"formula": "Nb2RhIr5", "space_group": "Pbam", "property": "electric field gradients and quadrupole couplings", "method": {"name": "r²SCAN", "program": "dft", "known_error": "These runs use's own PAW data, which differ from the ground state's."}, "notes": ["The gradients are for atoms at rest. Vzz is the tensor's principal value of largest size. A coupling is the size of eQVzz/h, for the isotope's tabulated quadrupole moment Q (Stone, IAEA, INDC(NDS)-0833, 2021). A site's number counts its element's sites in the structure's order.", "Spin–orbit coupling is left out, which can move the gradients at and beside Ir. In our tests it moved some heavy elements' by next to nothing, and Bi's in Bi₂Se₃ by over half."], "caution": "Some of these results are doubtful; see the notes after them.", "structure": {"cell": {"a": 5.502, "b": 11.01, "c": 3.899}, "sites": [["Nb", "4g", 0.2499, 0.1247, 0], ["Rh", "2b", 0, 0, 0.5], ["Ir", "2d", 0, 0.5, 0.5], ["Ir", "4g", 0.2502, 0.3748, 0], ["Ir", "4h", 0.0007, 0.749, 0.5]], "relaxed_in": "r²SCAN", "starting_structure": "a calculated one from the Alexandria database"}, "values": {"sites": {"Nb": {"Vzz_1e21_V_per_m2": 0.37, "asymmetry": 0.93, "isotope": "93Nb", "quadrupole_coupling_size_MHz": 2.89, "highest_NQR_line_MHz": 0.447}, "Rh": {"Vzz_1e21_V_per_m2": null}, "Ir1": {"Vzz_1e21_V_per_m2": -3.12, "asymmetry": 0.8, "Vzz_axis": "at 32° to its shortest bond (to Ir)", "isotope": "191Ir", "quadrupole_coupling_size_MHz": 61.5, "highest_NQR_line_MHz": 33.9}, "Ir2": {"Vzz_1e21_V_per_m2": -2.76, "asymmetry": 0.86, "Vzz_axis": "along c", "isotope": "191Ir", "quadrupole_coupling_size_MHz": 54.5, "highest_NQR_line_MHz": 30.4}, "Ir3": {"Vzz_1e21_V_per_m2": -2.22, "asymmetry": 0.45, "Vzz_axis": "at 54° to its shortest bond (to Ir)", "isotope": "191Ir", "quadrupole_coupling_size_MHz": 43.7, "highest_NQR_line_MHz": 22.6}}}, "ground_state": {"method": "r²SCAN", "program": "dft", "energy_above_hull_meV_per_atom": 6, "magnetic_order": "none"}, "notes_on_the_results": {"notes": ["In 10²¹ V/m², Vzz comes out as −0.82 (asymmetry 0.68) at Rh. That isn't given as a value, since it changes much with the k-points.", "At Ir1, a coarser mesh of k-points changes the gradient by 13%.", "At Ir2, a coarser mesh of k-points changes the gradient by 7%.", "At Ir3, a coarser mesh of k-points changes the gradient by 16%.", "By Löwdin's projections in the DFT code, Ir1's d orbitals hold 7.89 electrons, and dxy + dx²−y² − (dxz + dyz)/2 − dz² is +0.03, with z along the axis of Vzz; Ir2's d orbitals hold 7.89 electrons, and dxy + dx²−y² − (dxz + dyz)/2 − dz² is +0.02, with z along the axis of Vzz; Ir3's d orbitals hold 7.88 electrons, and dxy + dx²−y² − (dxz + dyz)/2 − dz² is +0.03, with z along the axis of Vzz. These counts move charge from anions to cations, so they compare only between sites with like neighbours, and to about 0.03 electron. A positive imbalance makes Vzz more positive, but uneven p orbitals, which aren't counted, often outweigh it.", "The gradient at Ir1, Ir2 and Ir3 is less sure than the known error says.", "At Nb, a coarser mesh of k-points may change the gradient by up to a quarter, or by 0.04 × 10²¹ V/m² where it is small.", "Where the asymmetry is near 1, Vzz's sign and axis say little."]}, "run_times": {"this_property": ["r²SCAN single point with electric field gradients (16 atoms, 800 k-points): 1.9 min on 4 vCPUs (Intel Xeon).", "r²SCAN single point with electric field gradients on a coarser k-mesh as a check (16 atoms, 378 k-points): 50 s on 4 vCPUs (Intel Xeon).", "r²SCAN single point (16 atoms, 378 k-points): 30 s on 16 vCPUs (Intel Xeon).", "Together these used 19 vCPU-minutes."]}}